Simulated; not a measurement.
{"formula": "Zr3O3N2", "space_group": "Cm", "property": "point defect", "of": {"defect": "N vacancy", "site": ["N", "2a", 0.5596, 0, 0.3595]}, "method": {"name": "r²SCAN supercell at one k-point, searched from several starting structures in PBEsol, corrected for its size, and set against HSE06's band edges", "program": "VASP 6.6.1, with our DFT code for the band edges and the permittivity, and pydefect 0.10.1 for the correction", "known_error": "Seven anion vacancies' levels were 0.6 eV from measured ones on average; formation energies were 0.5 eV off for Schottky and Frenkel pairs, nearly all in halides, and a like calculation of neutral oxygen vacancies was 0.8 eV off."}, "notes": ["The remaining notes are on the crystal's structure and ground state.", "The gap in r²SCAN is typically 20 to 30% too narrow, by our tests."], "caution": "Some of these results are doubtful; see the notes after them.", "values": {"host_band_gap_eV": 3.88, "stable_charges": [3, 2, 1, 0], "further_charges_may_be_stable": true, "transition_levels": [{"charges": "+3/+2", "above_valence_band_eV": 1.7, "below_conduction_band_eV": 2.18}, {"charges": "+2/+1", "above_valence_band_eV": 2.21, "below_conduction_band_eV": 1.67}, {"charges": "+1/0", "above_valence_band_eV": null, "below_conduction_band_eV": null}], "formation_energy_with_fermi_level_at_valence_band_top_eV": {"+3": -4.19, "+2": -2.5, "+1": -0.29, "0": null}, "formation_energy_with_fermi_level_in_mid_gap_eV": 1.38, "growth_for_these_energies": {"favours_the_defect": "most", "chemical_potentials_from_elements_at_0_K_eV": {"N": -1.1}, "in_equilibrium_with": ["solid ZrO₂ from the Materials Project", "solid Zr₂ON₂ from the Materials Project", "solid ZrN from our own calculations"]}, "opposite_growth": {"chemical_potentials_from_elements_at_0_K_eV": {"N": -1.03}, "in_equilibrium_with": ["N₂ gas at 1000 K and 1 bar"], "adds_to_formation_energy_eV": 0.07}, "unpaired_electrons": {"+3": 0, "+2": 1, "+1": 0}, "capture_of_a_carrier": {"charge_before": 3, "captures": "electron", "zero_phonon_line_eV": 2.18, "relaxation_energy_eV": 0.74, "mean_phonon_energy_meV": 58, "huang_rhys_factor": 12.9, "classical_barrier_to_nonradiative_capture_eV": 0.7, "emission_peak_if_radiative_eV": 1.44, "emission_width_at_300_K_eV": 0.54}}, "structure": {"cell": {"a": 10.599, "b": 4.053, "c": 10.655, "beta": 90.39}, "sites": [["Zr", "2a", 0, 0, 0], ["Zr", "2a", 0.0025, 0, 0.3707], ["Zr", "2a", 0.0473, 0, 0.6823], ["Zr", "2a", 0.665, 0, 0.1903], ["Zr", "2a", 0.7147, 0, 0.4939], ["Zr", "2a", 0.7173, 0, 0.8711], ["O", "2a", 0.5504, 0, 0.0058], ["O", "2a", 0.6104, 0, 0.6866], ["O", "2a", 0.8093, 0, 0.046], ["O", "2a", 0.8124, 0, 0.3187], ["O", "2a", 0.8975, 0, 0.8155], ["O", "2a", 0.9018, 0, 0.5503], ["N", "2a", 0.0934, 0, 0.1785], ["N", "2a", 0.1531, 0, 0.8607], ["N", "2a", 0.1578, 0, 0.516], ["N", "2a", 0.5596, 0, 0.3595]], "relaxed_in": "r²SCAN", "starting_structure": "a calculated one from the Materials Project"}, "ground_state": {"method": "r²SCAN", "program": "our DFT code", "energy_above_hull_meV_per_atom": 3, "magnetic_order": "none"}, "notes_on_the_results": {"notes": ["Charges from +3 to +1 were calculated, in a supercell of 80 atoms whose images lie 10.6 Å apart. There, at one mean-value k-point, away from Γ, VASP relaxed seven defect structures with PBEsol, and then, with r²SCAN, the best at each charge that the defect held. A relaxation stops, often at its first step in the second functional, once it is predicted to gain under 4 meV more in the first or 8 meV in the second, and that gain is counted. One that runs out of steps may have up to 50 meV left. The size correction (after Kumagai and Oba) uses a static permittivity of 13 to 25 by axis. Of three sites it is on the one that is lowest at a charge of +3, by 0.47 and 1.08 eV in PBEsol. Its other charges were started only there, and on another site its levels may differ. Of the four sites that N has, only three were calculated.", "Aligned by the mean electrostatic potential, HSE06's valence-band top lies 0.50 eV below r²SCAN's, and its conduction-band bottom 0.30 eV above r²SCAN's, whose gap is 3.08 eV with the supercell's settings. Unless it is said below, a deep level stays put while those edges move, so its depth changes by that edge's shift.", "The level (+1/0) isn't settled: at a charge of 0, its electron might trap itself in so polar a crystal, and no distortion that would trap it was calculated. It isn't known whether the defect can turn negative.", "At a charge of +3, its 4 nearest Zr (at first 2.12 to 2.17 Å away) move about 0.2 Å outwards. At a charge of +2, with one unpaired electron and 60% of the atoms' spin on four Zr, its 4 nearest Zr (at first 2.12 to 2.17 Å away) move about 0.15 Å outwards. At a charge of +1, its 4 nearest Zr (at first 2.12 to 2.17 Å away) move about 0.05 Å outwards.", "These energies put the crystal 3 meV per atom above its competing phases of other formulas, which is within the functional's error, so it is taken as level with them, which narrows the chemical potentials' range or fixes them.", "At a charge of +3 the defect can capture an electron from the conduction-band bottom, which frees 2.18 eV. The atoms then move, by 1.9 amu^½ Å in mass-weighted distance, and give 0.74 eV to phonons, so the emission peaks at 1.44 eV. Of that relaxation, 0.23 eV is the correction for the cell's size, mostly for the ions' polarisation beyond it. The motion and its forces are only those within the cell. By the forces that set off that motion, the phonons' mean energy is 58 meV, and so the Huang–Rhys factor is 13. That makes the band 0.49 eV wide at half its height in the cold, and 0.54 eV at 300 K. The two states' parabolas cross 0.70 eV up, which is the classical barrier to capture without light. Any error in HSE06's gap passes into these energies. Stiff modes rule the phonons' mean energy, so the Huang–Rhys factor is a lower bound. In our tests in GaN, this method's emission peaks were 0.15 to 0.9 eV too low.", "These further numbers aren't settled. With a calculated band mass of 0.9 free-electron masses, a hydrogen-like model would bind the electron at a charge of 0 by roughly 0.035 eV.", "With the Fermi level at the valence-band top, O on N's site and a distant vacancy of O together cost 0.9 eV less, so there this vacancy may turn into such a pair.", "These numbers aren't settled, and are only for information. With the Fermi level at the valence-band top, the formation energy came out at 3.55 eV or less at a charge of 0. A bound isn't a run's energy, but that of the next charge with a weakly bound carrier added.", "N₂ and O₂ are taken as no richer than at 1000 K and 1 bar, and all else is at 0 K. With the Fermi level less than 1.40 eV above the valence-band top its energy is below zero, so it would form until it had pushed the Fermi level back.", "HSE06 often makes so wide a gap too narrow, by a few tenths of an eV or, in the widest, by over 2 eV, so levels may lie further from one edge or both than is given, and one just inside the true gap may be missed. The edges' error also passes into the formation energies of charged states, and of those with a shallow or localised carrier."]}, "run_times": {"this_property": ["Our DFT code, r²SCAN single point (16 atoms, 48 k-points): 8 s on 4 vCPUs (AMD EPYC).", "Our DFT code, HSE06 single point with band energies (16 atoms, 24 k-points, bands at 4 k-points): 72 s on 16 vCPUs (AMD EPYC).", "Our DFT code, r²SCAN single point with band energies (16 atoms, 98 k-points, bands at 4 k-points): 15 s on 4 vCPUs (AMD EPYC).", "Our DFT code, r²SCAN DFPT Γ-point phonons, permittivity and Born charges with their ground state (16 atoms, 48 k-points, further k-points of its own for the field's response): 48 s on 16 vCPUs (AMD EPYC).", "pydefect, finite-size charge corrections, 12 runs: 2 to 3 s each on 4 vCPUs, summing to 25 s.", "Its runs, timed or not, include those on the perfect crystal, and any on an element, but not those behind its hull of competing phases."]}}